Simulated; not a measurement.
{"material": "ZrO2 with Si on 12.5% of the cation sites, with the dopants in quasi-random arrangement 3, stress-free", "wanted": "its permittivity, stiffness and piezoelectric constants", "series": ["ZrO2 with 4 Si on cation sites, in a cell of 32 formula units, stress-free: the dopants' arrangement changes", "ZrO2 with n Si on cation sites, in a cell of 32 formula units, with the dopants in quasi-random arrangement 3, stress-free: the number n changes", "ZrO2 with 4 X on cation sites, in a cell of 32 formula units, with the dopants in quasi-random arrangement 3, stress-free: the element X changes"], "method": "Plane-wave PAW DFT in our DFT code, at 0 K, in a neutral periodic cell of 32 formula units, Zr28Si4O64, with a smooth cutoff centred at 570 eV (510 in HSE06). Structures were searched with the learned potential PET-MAD, and relaxed on the forces of r²SCAN+rVV10. The cations are in one fixed quasi-random arrangement. The search for the tetragonal phase leans against forms in which Hf and Zr lose their eighth bond, so such a form can lie lower. The cell's edges are relaxed and its angles held, but for the monoclinic one. Values in r²SCAN, PBEsol, LDA and HSE06 are each relaxed again in that functional, on its own lattice. Gaps are between the last filled and the first empty level on four k-points that include Γ, after a search for lower electronic states. Optical permittivities and Born charges are by perturbation theory, on k-points that our DFT code refines. The ions' harmonic response, the stiffness and the Berry phases are by finite differences on the k-point (¼, ¼, ¼), and in HSE06 on those four points.", "definitions": "Permittivities are relative and at fixed strain, stiffnesses are at fixed field, and piezoelectric constants are the proper ones. All are those of one domain, with no part from moving walls, hopping defects or a change of phase. Axes 1, 2 and 3 are x, y and z, which lie along or near each cell's a, b and c. In the polar phase a is the long axis, and c points along the polarisation as counted from the fluorite structure. The tetragonal phase has a cell like the fluorite's, and its fourfold axis is that of its largest shift, which is usually a. d33f is along c, with the plane across it clamped. A mean is a third of the trace. The effective polar frequency is that at which one vibration with all the Born charges' strength would give the ions' part of the permittivity. The shifts are means along axis 3, for a field or a strain along it, and linearity is tested only there. Coordinations are Hoppe's effective ones.", "known_errors": ["Mean errors of r²SCAN+rVV10 against measurements at room temperature, with marks that were set beforehand: monoclinic and polar fluorites' static permittivity, 17% on 4 values (mark 25%); bulk yttria-stabilised zirconia's static permittivity, 21% on 4 values (mark 20%) and 44% on 1 change with doping, which misses; doped tetragonal and cubic films' static permittivity, 41% on 6 values (mark 25%), which misses; yttria-stabilised zirconia's optical permittivity, 9% on 1 value (mark 10%).", "For HfO2 and its alloys alone, the sizes were off by these amounts: static permittivity −31 to +145% (8 values).", "For ZrO2 and its alloys alone, the sizes were off by these amounts: static permittivity −11 to +27% (6 values); optical permittivity +9% (1 value).", "Laboratories differ by up to about half on these permittivities. Stiffnesses, piezoelectric constants, strained films and uncompensated vacancies weren't checked against measurements.", "Against denser k-meshes, in one or two doped cells, the semilocal permittivities, stiffnesses and e33 moved by 0.2% at most, and the shears' e by under 2%, but the one k-point splits tetragonal HfO2's two equal principal values by up to 6%.", "In 16 polar cells VASP, along our DFT code's patterns of shifts, differed on average by 2.9% in the ions' part of ε33, 3.7% in e33 and 0.6% in C33.", "In 3 doped hafnias, the standard deviation between two or three quasi-random arrangements was 0 to 2% in the monoclinic phase's mean static permittivity, 1 to 5% in the polar one's, 18 to 39% in the tetragonal one's and 7 to 43% in e33.", "In 5 doped zirconias, the standard deviation between two or three quasi-random arrangements was 0 to 1% in the monoclinic phase's mean static permittivity, 1 to 10% in the polar one's, 2 to 7% in the tetragonal one's and 3 to 32% in e33."], "doubts": ["Some of these results are doubtful; see the notes after them."], "phases": {"polar orthorhombic (Pca2₁)": {"not_found": "It relaxed to a structure nearer to the tetragonal phase. It ended 0.36 Å rms from the pure tetragonal phase, with 4 atoms over 0.7 Å from its sites, and 21% of the way to the Pbcn phase."}, "tetragonal (P4₂/nmc)": {"mean_static_permittivity": {"r²SCAN+rVV10": 28.3, "r²SCAN": 29.1, "PBEsol": 30.3, "LDA": 28.6, "HSE06": 28.3}, "static_permittivity's_principal_values": {"r²SCAN+rVV10": [18.3, 31.7, 34.8], "r²SCAN": [18.7, 32.4, 36.4], "PBEsol": [19.5, 33.8, 37.7], "LDA": [18.8, 31.8, 35.2], "HSE06": [18.5, 30.9, 35.5]}, "mean_optical_permittivity": {"r²SCAN+rVV10": 4.84, "r²SCAN": 4.81, "PBEsol": 5.27, "LDA": 5.26, "HSE06": 4.5}, "Hill_bulk_and_shear_moduli_GPa": {"r²SCAN+rVV10": [190, 58]}, "gap_eV": {"r²SCAN+rVV10": 4.35, "r²SCAN": 4.37, "PBEsol": 3.88, "LDA": 3.88, "HSE06": 5.58}, "lattice_constants_A": {"r²SCAN+rVV10": [5.267, 5.016, 5.04], "r²SCAN": [5.291, 5.027, 5.05], "PBEsol": [5.248, 5.008, 5.032], "LDA": [5.188, 4.971, 4.998], "HSE06": [5.275, 5.013, 5.034]}, "share_of_Hf_and_Zr_with_eight_bonds_of_those_that_vacancies_allow": {"r²SCAN+rVV10": 0.39, "r²SCAN": 0.39, "PBEsol": 0.39, "LDA": 0.5, "HSE06": 0.39}, "what_explains_them_in_r²SCAN+rVV10": {"volume_per_cation_site_A3": 33.29, "density_g_per_cm3": 5.753, "by_element": {"Si": {"coordination": 4.4, "bond_A": 1.707, "bader_charge_e": 3.31, "mean_born_charge_e": 4.03, "shift_against_O_pm_per_MV_per_cm": 0.72}, "Zr": {"coordination": 6.4, "bond_A": 2.133, "bader_charge_e": 2.69, "mean_born_charge_e": 5.34, "shift_against_O_pm_per_MV_per_cm": 1.27}, "O": {"coordination": 2.8, "bond_A": 2.03, "bader_charge_e": -1.39, "mean_born_charge_e": -2.59}}, "largest_shear_stress_that_the_held_shape_leaves_GPa": 1.6, "anions'_mean_tetragonal_shift_along_a_b_c_A": [0.37, 0.02, 0.03], "effective_polar_frequency_per_cm": 282, "ions'_part_of_the_permittivity_33": {"linear": 29.8, "between fields of ±1 MV/cm": 29.8}}}, "monoclinic (P2₁/c)": {"mean_static_permittivity": {"r²SCAN+rVV10": 20.0, "r²SCAN": 19.9, "PBEsol": 22.2, "LDA": 20.1, "HSE06": 19.1}, "static_permittivity's_principal_values": {"r²SCAN+rVV10": [16.9, 20.3, 22.8], "r²SCAN": [16.9, 20.2, 22.5], "PBEsol": [18.2, 21.7, 26.7], "LDA": [17.1, 20.4, 22.9], "HSE06": [16.5, 19.3, 21.4]}, "mean_optical_permittivity": {"r²SCAN+rVV10": 4.69, "r²SCAN": 4.66, "PBEsol": 5.11, "LDA": 5.1, "HSE06": 4.35}, "Hill_bulk_and_shear_moduli_GPa": {"r²SCAN+rVV10": [166, 74]}, "gap_eV": {"r²SCAN+rVV10": 4.25, "r²SCAN": 4.26, "PBEsol": 3.64, "LDA": 3.62, "HSE06": 5.43}, "lattice_constants_A": {"r²SCAN+rVV10": [5.375, 5.083, 5.084], "r²SCAN": [5.397, 5.099, 5.102], "PBEsol": [5.354, 5.08, 5.077], "LDA": [5.302, 5.041, 5.037], "HSE06": [5.382, 5.092, 5.091]}, "what_explains_them_in_r²SCAN+rVV10": {"angles_deg": [90.0, 90.0, 97.9], "volume_per_cation_site_A3": 34.4, "density_g_per_cm3": 5.567, "by_element": {"Si": {"coordination": 4.4, "bond_A": 1.711, "bader_charge_e": 3.3, "mean_born_charge_e": 3.99, "shift_against_O_pm_per_MV_per_cm": 0.33}, "Zr": {"coordination": 6.3, "bond_A": 2.123, "bader_charge_e": 2.68, "mean_born_charge_e": 5.26, "shift_against_O_pm_per_MV_per_cm": 0.67}, "O": {"coordination": 2.8, "bond_A": 2.026, "bader_charge_e": -1.38, "mean_born_charge_e": -2.55}}, "largest_shear_stress_that_the_held_shape_leaves_GPa": 1.2, "effective_polar_frequency_per_cm": 342, "ions'_part_of_the_permittivity_33": {"linear": 15.6, "between fields of ±1 MV/cm": 15.7}}}}, "changes": {"from": "ZrO2 with Si on 12.5% of the cation sites, stress-free", "the tetragonal phase's mean static permittivity": {"r²SCAN+rVV10": 0.3, "r²SCAN": 0.6, "PBEsol": 0.3, "LDA": 1.3, "HSE06": 0.9, "methods_agree_on_the_sign": "too close to tell", "note": "In at least one method the other case's tetragonal cell is far from its pure phase."}, "the monoclinic phase's mean static permittivity": {"r²SCAN+rVV10": -1.7, "r²SCAN": -1.9, "PBEsol": 1.1, "LDA": 0.4, "HSE06": -2.1, "methods_agree_on_the_sign": "no", "note": "In at least one method the other case's monoclinic cell is far from its pure phase."}}, "r²SCAN+rVV10_structure_of_the_tetragonal_phase": {"cell_A": [[10.533, 0.0, 0.0], [0.0, 10.031, 0.0], [0.0, 0.0, 10.081]], "fractional_positions": {"Si": "0.0814 0.9647 0.9714; 0.2780 0.2577 0.4875; 0.2467 0.4738 0.2762; 0.7583 0.0106 0.7498", "Zr": "0.0188 0.0207 0.4895; 0.9606 0.2315 0.2319; 0.9992 0.2502 0.7544; 0.9997 0.4853 0.0142; 0.9770 0.4975 0.5045; 0.9914 0.7535 0.2699; 0.0126 0.7625 0.7625; 0.2486 0.9941 0.2456; 0.2594 0.0085 0.7295; 0.2506 0.2570 0.0177; 0.2383 0.4953 0.7535; 0.2511 0.7163 0.0273; 0.2480 0.7271 0.4891; 0.4903 0.0129 0.9907; 0.4981 0.9855 0.4962; 0.4995 0.2566 0.2509; 0.4782 0.2603 0.7567; 0.5190 0.5242 0.9856; 0.5124 0.4928 0.4922; 0.5133 0.7578 0.2320; 0.4838 0.7443 0.7333; 0.7340 0.0088 0.2402; 0.7429 0.2428 0.9843; 0.7458 0.2427 0.5092; 0.7462 0.5071 0.2460; 0.7589 0.5213 0.7578; 0.7678 0.7832 0.9956; 0.7584 0.7680 0.5187", "O": "0.1522 0.0757 0.0725; 0.0865 0.1037 0.3181; 0.1784 0.1534 0.5796; 0.0846 0.0884 0.8433; 0.0857 0.3309 0.1168; 0.1807 0.3676 0.3914; 0.0773 0.4122 0.6507; 0.1457 0.3598 0.8795; 0.1704 0.5707 0.1650; 0.0862 0.6289 0.4055; 0.1589 0.6575 0.6573; 0.1073 0.6192 0.9032; 0.1037 0.8450 0.1160; 0.1534 0.8671 0.3732; 0.0961 0.9063 0.6382; 0.1840 0.8699 0.8829; 0.3875 0.1309 0.1301; 0.3277 0.1205 0.3896; 0.4218 0.1044 0.6391; 0.3344 0.1358 0.8755; 0.3285 0.3723 0.1785; 0.4135 0.3336 0.4193; 0.3194 0.3462 0.6344; 0.3894 0.3869 0.8958; 0.4118 0.6308 0.1155; 0.3314 0.5791 0.3668; 0.3937 0.6045 0.6139; 0.3566 0.6358 0.8688; 0.3548 0.8760 0.1080; 0.3986 0.8618 0.3607; 0.3438 0.8639 0.6076; 0.4267 0.9022 0.8405; 0.6308 0.1401 0.1280; 0.5912 0.1195 0.3786; 0.6787 0.0862 0.6297; 0.5818 0.1591 0.8882; 0.5824 0.3935 0.1270; 0.6545 0.3686 0.3704; 0.5877 0.3445 0.6161; 0.6469 0.4014 0.8716; 0.6663 0.6383 0.1085; 0.5843 0.6101 0.3487; 0.6508 0.6062 0.6101; 0.6136 0.6609 0.8632; 0.6044 0.8868 0.1056; 0.6517 0.8673 0.3665; 0.5938 0.8494 0.6076; 0.6878 0.9282 0.8708; 0.8667 0.1171 0.1015; 0.8400 0.1197 0.3661; 0.9261 0.1625 0.5895; 0.8290 0.1374 0.8256; 0.8345 0.3722 0.1175; 0.9019 0.3735 0.3670; 0.8310 0.3920 0.6199; 0.8953 0.3775 0.8755; 0.9179 0.6083 0.1463; 0.8344 0.6271 0.3857; 0.9011 0.6467 0.6329; 0.8629 0.6433 0.8827; 0.8419 0.8548 0.1676; 0.9086 0.8678 0.4188; 0.8435 0.8937 0.6751; 0.9484 0.8864 0.9247"}}, "notes_on_the_results": {"doubts": ["In every method the tetragonal cell has distorted with the cell's own period, and only 39 to 50% of the Hf and Zr that could have eight bonds keep them. That can halve its permittivity.", "In every method the monoclinic cell lies 30 to 37% of the way from the pure phase to the tetragonal phase, so its permittivity can be far from an undistorted one's."]}, "run_times": ["one phase's search with PET-MAD, and its r²SCAN+rVV10 relaxations in our DFT code, 3 runs (96 atoms): 639 to 681 s each on 4 vCPUs (AMD EPYC).", "one phase's search with PET-MAD, and its r²SCAN+rVV10 relaxations in our DFT code, 3 runs (96 atoms): 1,144 to 1,566 s each on 8 vCPUs (AMD EPYC, Intel Xeon).", "r²SCAN+rVV10 relaxations and responses to fields and strains, for 2 phases, in our DFT code (96 atoms): 1,387 s on 16 vCPUs (AMD EPYC).", "the phases relaxed again in r²SCAN, in our DFT code, with steps from PET-MAD (96 atoms): 117 s on 8 vCPUs (AMD EPYC).", "r²SCAN relaxations and responses to fields and strains, for 2 phases, in our DFT code (96 atoms): 677 s on 16 vCPUs (AMD EPYC).", "the phases relaxed again in PBEsol, in our DFT code, with steps from PET-MAD (96 atoms): 110 s on 8 vCPUs (AMD EPYC).", "PBEsol relaxations and responses to fields and strains, for 2 phases, in our DFT code (96 atoms): 435 s on 16 vCPUs (AMD EPYC).", "the phases relaxed again in LDA, in our DFT code, with steps from PET-MAD (96 atoms): 361 s on 8 vCPUs (Intel Xeon).", "LDA relaxations and responses to fields and strains, for 2 phases, in our DFT code (96 atoms): 932 s on 16 vCPUs (Intel Xeon).", "HSE06 relaxations and responses to fields and strains, for 2 phases, in our DFT code (96 atoms): 5,601 s on 16 vCPUs (AMD EPYC)."]}